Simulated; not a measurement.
{"formula": "LiSbF6", "space_group": "R-3", "property": "point defect", "of": {"defect": "S on F's site"}, "method": {"name": "r²SCAN supercell at one k-point, searched from several starting structures in PBEsol, relaxed in VASP, given its energies by single points in our DFT code, corrected for its size, and set against HSE06's band edges", "program": "VASP 6.6.1 for the supercells' structures, with our DFT code for their energies, our DFT code for the band edges and the permittivity, and pydefect 0.10.1 for the correction", "known_error": "Twenty-four acceptors' levels were 0.26 eV from measured ones on average, and mostly too deep; formation energies were 0.5 eV off for Schottky and Frenkel pairs, nearly all in halides, and a like calculation of neutral oxygen vacancies was 0.8 eV off. All those tests but the oxygen vacancies' had VASP's energies for the supercells, and not our DFT code's. The cells weren't relaxed again in our DFT code, which would usually change the energies only slightly. A capture's relaxation and emission peak are more sensitive to that."}, "notes": ["Charges from +3 to −1 were calculated, in a supercell of 64 atoms whose images lie 10.2 Å apart. There, at one mean-value k-point, away from Γ, VASP relaxed 15 defect structures with PBEsol, and then, with r²SCAN, the best at each charge that the defect held. A relaxation stops, often at its first step in the second functional, once it is predicted to gain under 4 meV more in the first or 8 meV in the second, and that gain is counted. One that runs out of steps may have up to 50 meV left. The size correction (after Kumagai and Oba) uses a static permittivity of 4.7 to 5.2 by axis.", "The remaining notes are on the crystal's structure and ground state.", "The gap of a halide in r²SCAN is typically 25 to 35% too narrow, by our tests."], "caution": "Some of these results are doubtful; see the notes after them.", "values": {"host_band_gap_eV": 7.76, "stable_charges": [3, 2, 1, 0, -1], "further_charges_may_be_stable": true, "transition_levels": [{"charges": "+3/+2", "above_valence_band_eV": 2.22, "below_conduction_band_eV": 5.54}, {"charges": "+2/+1", "above_valence_band_eV": 2.87, "below_conduction_band_eV": 4.89}, {"charges": "+1/0", "above_valence_band_eV": 3.54, "below_conduction_band_eV": 4.22}, {"charges": "0/-1", "above_valence_band_eV": 5.88, "below_conduction_band_eV": 1.88}], "formation_energy_with_fermi_level_at_valence_band_top_eV": {"+3": null, "+2": -4.03, "+1": null, "0": 2.39, "-1": 8.27}, "formation_energy_with_fermi_level_in_mid_gap_eV": 2.39, "growth_for_these_energies": {"favours_the_defect": "most", "chemical_potentials_from_elements_at_0_K_eV": {"S": 0.0, "F": -2.81}, "in_equilibrium_with": ["elemental S", "solid LiSbF₄ from the Materials Project"]}, "unpaired_electrons": {"+3": null, "+2": 1, "+1": null, "0": 1, "-1": 0}, "capture_of_a_carrier": {"charge_before": -1, "captures": "hole", "zero_phonon_line_eV": 5.88, "relaxation_energy_eV": 1.29, "mean_phonon_energy_meV": 53, "huang_rhys_factor": 24.3, "classical_barrier_to_nonradiative_capture_eV": 4.07, "emission_peak_if_radiative_eV": 4.59, "emission_width_at_300_K_eV": 0.7}}, "structure": {"cell": {"a": 5.09, "c": 13.609}, "sites": [["Li", "3a", 0, 0, 0], ["Sb", "3b", 0, 0, 0.5], ["F", "18f", 0.0113, 0.3856, 0.2471]], "relaxed_in": "r²SCAN", "starting_structure": "a calculated one from the Materials Project"}, "ground_state": {"method": "r²SCAN", "program": "our DFT code", "energy_above_hull_meV_per_atom": 0, "magnetic_order": "none"}, "notes_on_the_results": {"notes": ["Aligned by the mean electrostatic potential, HSE06's valence-band top lies 1.16 eV below r²SCAN's, and its conduction-band bottom 0.48 eV above r²SCAN's, whose gap is 6.12 eV with the supercell's settings. These values leave out spin–orbit coupling, which hardly changes the ground state's gap. Unless it is said below, a deep level stays put while those edges move, so its depth changes by that edge's shift.", "The formation energies and levels are from single points in our DFT code with r²SCAN, at the same k-point, on the structures that VASP relaxed: the perfect cell's and the defect's at charges of +3, +2, +1, 0 and −1. The elements' energies are our DFT code's too, as the chemical potentials are. The structures, the spins, the orbitals that decide which states count and the relaxation that follows a capture are VASP's. So are r²SCAN's own gap and band edges above, and the energy by which the perfect crystal traps a carrier, which therefore compares only roughly with the energies here.", "At a charge of −1, it has 1 Sb at 2.23 Å and 1 Li at 2.35 Å, where F had 1 Sb at 1.89 Å and 1 Li at 2.01 Å, and lies 0.6 Å off the site. At a charge of 0, with one unpaired electron and 85% of the atoms' spin on one S, it has 1 Sb at 2.34 Å, 1 Li at 2.45 Å and 3 F at 2.76 to 2.80 Å, where F had 1 Sb at 1.89 Å, 1 Li at 2.01 Å and 1 F at 2.86 Å, and lies 0.6 Å off the site. At a charge of +1, it has 2 F at 1.89 to 2.28 Å, where F had 1 Sb at 1.89 Å and 1 Li at 2.01 Å (of which 1 Li is now 2.59 Å away and 1 Sb is now 2.49 Å away), and lies 0.9 Å off the site, and one F atom has moved 0.8 Å towards the defect's site. At a charge of +2, with one unpaired electron and 75% of the atoms' spin on one S, it has 1 F at 1.64 Å, where F had 1 Sb at 1.89 Å and 1 Li at 2.01 Å (of which 1 Li is now 2.96 Å away and 1 Sb is now 2.61 Å away), and lies 1.0 Å off the site, and one F atom has moved 0.9 Å towards the defect's site. At a charge of +3, it has 2 F at 1.57 to 1.62 Å, where F had 1 Sb at 1.89 Å and 1 Li at 2.01 Å (of which 1 Li is now 3.13 Å away and 1 Sb is now 2.67 Å away), and lies 1.2 Å off the site, and 2 F atoms have moved 0.8 to 0.9 Å towards the defect's site.", "At a charge of −1 the defect can capture a hole from the valence-band top, which frees 5.88 eV. The atoms then move, by 2.5 amu^½ Å in mass-weighted distance, and give 1.29 eV to phonons, so the emission peaks at 4.59 eV. Of that relaxation, 0.60 eV is the correction for the cell's size, mostly for the ions' polarisation beyond it. The motion and its forces are only those within the cell. By the forces that set off that motion, the phonons' mean energy is 53 meV, and so the Huang–Rhys factor is 24. That makes the band 0.62 eV wide at half its height in the cold, and 0.70 eV at 300 K. The two states' parabolas cross 4.1 eV up, which is the classical barrier to capture without light. Any error in HSE06's gap passes into these energies. Stiff modes rule the phonons' mean energy, so the Huang–Rhys factor is a lower bound. The hole is taken from its band's edge, though by this method it first traps itself in this crystal, by 1.75 eV, which would lower the zero-phonon line by as much. In our tests in GaN, this method's emission peaks were 0.15 to 0.9 eV too low.", "At a charge of +3 at least one starting structure didn't settle, or rearranged the whole cell, and is left out.", "F₂ is taken as no richer than at 1000 K and 1 bar, and all else is at 0 K. With the Fermi level near enough to the valence-band top its energy is below zero, so it would form until it had pushed the Fermi level back.", "The size correction reaches 3.7 eV, so the energy at a charge of +3 and +2 is less sure. No charge more positive than +3 was calculated, though it may reach one, so a level may be missing, and the formation energy too high. Only the nearest neighbours are listed, so longer bonds may be left out. HSE06 often makes so wide a gap too narrow, by a few tenths of an eV or, in the widest, by over 2 eV, so levels may lie further from one edge or both than is given, and one just inside the true gap may be missed. The edges' error also passes into the formation energies of charged states, and of those with a shallow or localised carrier.", "At one or more charges, the potentials at the distant atoms, on which the correction for the supercell's size is aligned, disagree among themselves. So that correction is unusually uncertain there, and the values that it's likeliest to spoil aren't given.", "With two or more holes, this defect may have a lower structure than the search found, since the atoms around it can then bond or move in more ways than were tried. So the values that this is likeliest to change aren't given, and the others are for the structures that were found.", "The remaining notes are on the crystal's structure and ground state.", "Learned potentials relaxed some other structures of this formula and put them higher, and DFT didn't calculate them, so one may still be lower."]}, "run_times": {"this_property": ["Our DFT code, r²SCAN single point (8 atoms, 98 k-points): 5 s on 4 vCPUs (AMD EPYC).", "Our DFT code, HSE06 single point with band energies (8 atoms, 4×4×4 k-mesh, bands at 1 k-point): 11 s on 16 vCPUs (AMD EPYC).", "Our DFT code, r²SCAN single point with band energies (8 atoms, 6×6×6 k-mesh, bands at 4 k-points): 4 s on 4 vCPUs (AMD EPYC).", "Our DFT code, r²SCAN DFPT Γ-point phonons, permittivity and Born charges with their ground state (8 atoms, 98 k-points, further k-points of its own for the field's response): 11 s on 16 vCPUs (AMD EPYC).", "pydefect, finite-size charge corrections, 17 runs: 2 to 3 s each on 4 vCPUs, summing to 42 s.", "Our DFT code, r²SCAN single point, 6 runs (64 atoms, 1 k-point): from 15 s to 32 s (spin-polarised) on 4 vCPUs (Intel Xeon), summing to 2.1 min.", "Its runs, timed or not, include those on the perfect crystal, and any on an element, but not those behind its hull of competing phases."]}}